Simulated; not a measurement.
{"formula": "Rb2AuAsS4", "space_group": "P2_1/m", "property": "Mössbauer parameters", "of": {"nucleus": "197Au"}, "method": {"name": "r²SCAN+rVV10", "program": "dft", "known_error": "Those of linear gold(I) were 11 to 38% too small, and those of square-planar gold(III) up to 1.9 mm/s off, most of all where the measured one is near zero."}, "notes": ["Spin–orbit coupling is left out, which can move the gradients at and beside Au. In our tests it moved some heavy elements' by next to nothing, and Bi's in Bi₂Se₃ by over half.", "The line was fitted to shifts from −1.47 to +2.45 mm/s, so one outside that range may be further off.", "The remaining notes are on the crystal's structure and ground state.", "The gap in r²SCAN+rVV10 is typically 20 to 30% too narrow, by our tests."], "structure": {"cell": {"a": 6.648, "b": 6.938, "c": 9.746, "beta": 92.07}, "sites": [["Rb", "2e", 0.2024, 0.25, 0.5336], ["Rb", "2e", 0.5606, 0.25, 0.1675], ["Au", "2a", 0, 0, 0], ["As", "2e", 0.7295, 0.25, 0.7255], ["S", "2e", 0.4544, 0.25, 0.8321], ["S", "2e", 0.6978, 0.25, 0.5059], ["S", "4f", 0.0921, 0.0135, 0.2291]], "relaxed_in": "r²SCAN+rVV10", "starting_structure": "a guess, made by putting other elements into another crystal's structure, and relaxing or resizing it with learned potentials"}, "values": {"sites": {"Au": {"isomer_shift_mm_per_s": null, "quadrupole_splitting_mm_per_s": -6.03, "Vzz_1e21_V_per_m2": -55.0, "asymmetry": 0.45, "Vzz_axis": "towards a neighbouring S"}}}, "ground_state": {"method": "r²SCAN+rVV10", "program": "dft", "energy_above_hull_meV_per_atom": 0, "magnetic_order": "none"}, "notes_on_the_results": {"notes": ["The parameters are for atoms at rest. Velocities are for the γ ray of 77.3 keV. The splitting has the sign of eQVzz, for the ground level's tabulated quadrupole moment Q of +547 mb (Stone, IAEA, INDC(NDS)-0833, 2021).", "At Au the isomer shift comes out as +2.84 mm/s.", "By Löwdin's projections in the DFT code, Au's d orbitals hold 9.67 electrons, and dxy + dx²−y² − (dxz + dyz)/2 − dz² is +0.26, with z along the axis of Vzz. These counts move charge from anions to cations, so they compare only between sites with like neighbours, and to about 0.03 electron. A positive imbalance makes Vzz more positive, but uneven p orbitals, which aren't counted, often outweigh it.", "The isomer shift is against a source in Pt, from the density at the nucleus by a straight line that is fitted to the measured shifts of 12 sites. It misses those by nearly a fifth of their range, so the shift isn't given as a value."]}, "run_times": {"this_property": ["r²SCAN+rVV10 single point with electric field gradients (16 atoms, 96 k-points): 47 s on 4 vCPUs (Intel Xeon).", "r²SCAN+rVV10 single point (16 atoms, 96 k-points): 23 s on 16 vCPUs (Intel Xeon).", "Together these used 9.3 vCPU-minutes."]}}